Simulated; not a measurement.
{"formula": "CuAuIn2Te4", "space_group": "I-42m", "property": "band gap", "method": {"name": "HSE06, without phonons or spin–orbit coupling, but for the values that name the coupling", "program": "dft", "known_error": "In our tests on 80 compounds of Cu or Ag, HSE06 missed the measured gap by 0.35 eV on average, and was usually too narrow."}, "notes": ["The change that spin–orbit coupling makes to the gap is from HSE06 made self-consistent with it.", "The remaining notes are on the crystal's structure and ground state.", "r²SCAN+rVV10 puts Cu's and Ag's filled d levels too high, so such a compound's gap is typically 0.6 to 1.1 eV too narrow, and can close."], "caution": "Some of these results are doubtful; see the notes after them.", "structure": {"cell": {"a": 6.31, "c": 12.548}, "sites": [["Cu", "2a", 0, 0, 0], ["Au", "2b", 0, 0, 0.5], ["In", "4d", 0, 0.5, 0.25], ["Te", "8i", 0.2387, 0.2387, 0.1129]], "relaxed_in": "r²SCAN+rVV10", "starting_structure": "a calculated one from the Alexandria database"}, "values": {"band_gap_eV": 0.45, "gap_type": "direct", "valence_top_at": "Γ", "conduction_bottom_at": "Γ", "least_direct_gap_eV": 0.45, "band_gap_with_spin_orbit_eV": 0.22, "least_direct_gap_with_spin_orbit_eV": 0.22}, "ground_state": {"method": "r²SCAN+rVV10", "program": "dft", "energy_above_hull_meV_per_atom": 25, "band_gap_eV": 0.0, "band_gap_with_spin_orbit_eV": 0.0, "magnetic_order": "none"}, "notes_on_the_results": {"notes": ["In so narrow a gap the coupling may have inverted the bands, which this calculation doesn't check."]}, "run_times": {"this_property": ["HSE06 single point with band energies, 2 runs (8 atoms, 75 k-points): 23 s (bands at 1 k-point) and 36 s (bands at 3 k-points) on 16 vCPUs (AMD EPYC).", "HSE06 single point (8 atoms, 75 k-points): 24 s on 16 vCPUs (AMD EPYC).", "HSE06+SOC single point (8 atoms, 75 k-points): 3.0 min on 16 vCPUs (AMD EPYC).", "HSE06+SOC single point with band energies, 3 runs (8 atoms, 75 k-points, bands at 3 k-points): 2.8 to 2.9 min each on 32 vCPUs (AMD EPYC), summing to 8.6 min.", "Together these used 5.7 vCPU-hours."]}}